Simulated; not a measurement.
{"formula": "CaNiVO(PO4)2", "space_group": "Pnma", "property": "orbital make-up of the electronic states", "method": {"name": "r²SCAN+U (U = 2.4 eV on Ni and 1 eV on V), with Löwdin's projections of the states", "program": "our DFT code", "known_error": "In our tests on eleven compounds of Cr to Ni, VASP's U, which acts on other orbitals than our DFT code's, gave the d states 1 to 9 points more of the valence edge, in one made the lowest empty state another band's, and moved the d states' centre up by up to 0.4 eV and the anion's p down by up to 0.6 in the five where those were compared, while another choice of orbitals often changes a share by 10 to 60% of itself."}, "notes": ["Our DFT code projects the states on free atoms' orbitals, made orthogonal by Löwdin's method, and our own script averages over energy, so counts and shares are approximate.", "A shell's centre is the mean energy of the middle 80% of its filled states, over all its element's atoms, and its marks are the means around their 10% and 90% points. Its count includes its share of the bonds, so a formally empty shell has one too.", "What a shell has below the lowest energy that is counted, as in the 2s bands of N, O and F, is left out, so its count can be short.", "Energies are from the valence-band top, and states are counted down to −12 eV. A shell may have gaps between its marks, so its centre is a mean and needn't be a level. Weight in a distant band can pull a mark far out, and the centre too.", "The U lowers the filled states of the shell that it acts on and raises the empty ones, so these figures depend on its size.", "The shares of the highest filled and the lowest empty state are means over any states that are degenerate with them. Those within 0.3 eV can differ, since a flatter band nearby can outweigh that state.", "The rest of the states lies in shells that aren't named, such as most elements' outer s, or in no orbital, as between the atoms. Most metals' empty p shells aren't projected on, so their neighbours' counts and shares take in part of that weight.", "The empty d shell of Ca is projected on for the shares, and not for the counts.", "The d shell of Ca is wide enough to take in part of the neighbours' states, so its weight in the filled states can be too high.", "The remaining notes are on the crystal's structure and ground state.", "In our tests on oxides, the gap in r²SCAN with a U missed measured ones by 0.5 eV on average, and was about as often too wide as too narrow.", "r²SCAN+U can choose the wrong magnetic order, or give one to a crystal that really has none."], "caution": "The crystal's structure or ground state is in some doubt; see the notes after the results.", "structure": {"cell": {"a": 14.109, "b": 6.402, "c": 7.348}, "sites": [["Ca", "4c", 0.219, 0.25, 0.1212], ["Ni", "4a", 0, 0, 0], ["V", "4c", 0.1179, 0.25, 0.656], ["P", "4c", 0.3095, 0.25, 0.6173], ["P", "4c", 0.4366, 0.25, 0.1465], ["O", "4c", 0.0132, 0.25, 0.4969], ["O", "4c", 0.0631, 0.25, 0.8581], ["O", "4c", 0.2322, 0.25, 0.4655], ["O", "4c", 0.2461, 0.25, 0.7906], ["O", "4c", 0.4835, 0.25, 0.3342], ["O", "8d", 0.1302, 0.5519, 0.1115], ["O", "8d", 0.1308, 0.5608, 0.6299]], "relaxed_in": "r²SCAN+U (U = 2.4 eV on Ni and 1 eV on V)", "starting_structure": "a measured one from the Crystallography Open Database"}, "values": {"filled_shells": {"Ni 3d": {"electrons_per_atom": 8.2, "centre_eV": -3.11, "lower_mark_eV": -5.9, "upper_mark_eV": -1.5}, "V 3d": {"electrons_per_atom": 2.9, "centre_eV": -3.33, "lower_mark_eV": -6.8, "upper_mark_eV": 0.0}, "P 3p": {"electrons_per_atom": 1.0, "centre_eV": -6.12, "lower_mark_eV": -7.2, "upper_mark_eV": -3.4}, "O 2p": {"electrons_per_atom": 5.1, "centre_eV": -3.88, "lower_mark_eV": -7.2, "upper_mark_eV": -1.5}}, "shares_within_0.3_eV_of_the_valence_band_top_percent": {"V 3d": 67, "O 2p": 29, "P 3p": 1, "Ni 3d": 1, "the rest": 2}, "shares_within_0.3_eV_of_the_conduction_band_bottom_percent": {"V 3d": 73, "O 2p": 22, "Ni 3d": 1, "P 3p": 1, "the rest": 4}, "shares_of_the_highest_filled_state_percent": {"V 3d": 64, "O 2p": 32, "P 3p": 1, "Ni 3d": 1, "Ca 3d": 1, "the rest": 2}, "shares_of_the_lowest_empty_state_percent": {"V 3d": 75, "O 2p": 19, "P 3p": 1, "Ni 3d": 1, "the rest": 4}}, "ground_state": {"method": "r²SCAN+U", "program": "our DFT code", "energy_above_hull_meV_per_atom": 0, "magnetic_order": "antiferromagnetic"}, "notes_on_the_results": {"notes": ["The remaining notes are on the crystal's structure and ground state.", "The electrons with a U may settle in several states, and this is the lowest that a search found in this cell."]}, "run_times": {"this_property": ["Our DFT code, r²SCAN+U single point with density of states, 2 runs (112 atoms, 36 k-points, 144-point k-mesh for the density of states, spin-polarised): 32 to 39 min each on 16 vCPUs (AMD EPYC).", "Of these, the runs added for the analysis of the shells (methods run: r²SCAN+U) used 8.6 vCPU-hours.", "Of these, the runs added for the analysis of the band edges (methods run: r²SCAN+U) used 10 vCPU-hours.", "A calculation may also rest on runs that weren't added for it."]}}